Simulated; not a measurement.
{"formula": "Na2BeF4", "space_group": "Pnma", "property": "effective masses", "method": {"name": "r²SCAN without spin–orbit coupling or phonons, as the bare bands' conductivity masses, averaged over each edge's carriers at 300 K", "program": "The DFT code and BoltzTraP2 26.3.1", "known_error": "We have no test on bands as narrow as its holes', whose masses depend strongly on the functional, and whose real carriers often hop as small polarons, while in our tests the electrons' masses of 12 semiconductors were 8% off HSE06's."}, "notes": ["A carrier's mass is the harmonic mean over directions.", "The distance to the next band is the least at one k-point, among the states within 0.1 eV of the edge.", "Values are capped at 50 mₑ. A heavier mass is only rough, and the interpolation's noise can make it far too light.", "The remaining notes are on the crystal's structure and ground state.", "The gap of a halide in r²SCAN is typically 25 to 35% too narrow, by our tests."], "structure": {"cell": {"a": 10.848, "b": 6.509, "c": 4.863}, "sites": [["Na", "4a", 0, 0, 0], ["Na", "4c", 0.2213, 0.25, 0.4874], ["Be", "4c", 0.4041, 0.25, 0.9258], ["F", "4c", 0.038, 0.25, 0.696], ["F", "4c", 0.4063, 0.25, 0.2426], ["F", "8d", 0.1611, 0.5576, 0.3024]], "relaxed_in": "r²SCAN", "starting_structure": "a calculated one from the Materials Project"}, "values": {"electron_mass_mₑ": 0.64, "electron_masses_by_direction_mₑ": {"along a": 0.64, "along b": 0.64, "along c": 0.65}, "electron_density_of_states_mass_mₑ": 0.64, "effective_density_of_conduction_states_at_300_K_per_cm3": 1.3e+19, "conduction_bottom_at": "Γ", "distance_to_the_next_conduction_band_eV": 1.01, "hole_mass_mₑ": 16, "hole_masses_by_direction_mₑ": {"along b": 8.8, "along a": 17, "along c": "over 50"}, "hole_density_of_states_mass_mₑ": 15, "effective_density_of_valence_states_at_300_K_per_cm3": 1.5e+21, "valence_top_at": "Γ", "distance_to_the_next_valence_band_eV": 0.0}, "ground_state": {"method": "r²SCAN", "program": "dft", "energy_above_hull_meV_per_atom": 0, "magnetic_order": "none"}, "notes_on_the_results": {"notes": ["Holes, whose edge lies at Γ: 8.78 mₑ along b, 17.3 along a and 65 along c, with a harmonic mean of 16.0. Their density-of-states mass, with all bands and valleys, is 15.3 mₑ. At the edge's own wavevector, the next band lies 0.10 eV lower. Among the states within 0.1 eV of the edge, that vertical distance falls to zero."]}, "run_times": {"this_property": ["r²SCAN single point with band energies, 6 runs (28 atoms, 36 k-points): from 7 s (bands at 21 k-points) to 24 s (bands at 320 k-points) on 16 vCPUs (AMD EPYC), summing to 98 s.", "r²SCAN single point with band energies (28 atoms, 36 k-points, bands at 1 k-point): 12 s on 4 vCPUs (AMD EPYC).", "BoltzTraP2, band interpolation and Boltzmann transport (28 atoms, 16 bands, 341 irreducible k-points): 14 s on 4 vCPUs (AMD EPYC).", "Together these used 28 vCPU-minutes."]}}